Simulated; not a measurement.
{"formula": "AgCuAl2S4", "space_group": "I-42m", "property": "point defect", "of": {"defect": "Sr on Ag's site"}, "method": {"name": "DD-RSH-CAM supercell at one k-point, with the atoms held where r²SCAN left them after a search in PBEsol, and corrected for its size", "program": "VASP 6.6.1, with our DFT code for the band gap and the permittivities, and pydefect 0.10.1 for the correction", "known_error": "Seventeen donors' levels were 0.19 eV from measured ones on average, but the six deeper than 0.1 eV were 0.4 off and the worst 1.7."}, "notes": ["Charges from +1 to −1 were calculated, in a supercell of 48 atoms whose images lie 10.1 Å apart. There, at one mean-value k-point, away from Γ, VASP relaxed ten defect structures with PBEsol, and then, with r²SCAN, the best at each charge that the defect held. A relaxation stops, often at its first step in the second functional, once it is predicted to gain under 4 meV more in the first or 8 meV in the second, and that gain is counted. One that runs out of steps may have up to 50 meV left. The size correction (after Kumagai and Oba) uses a static permittivity of 7.4 to 7.9 by axis.", "This Sr has its usual valence at a charge of +1, so at −1 the last electrons may be trapped on the host's atoms beside it. Only the nearest neighbours are listed, so longer bonds may be left out.", "The remaining notes are on the crystal's structure and ground state.", "r²SCAN puts Cu's and Ag's filled d levels too high, so such a compound's gap is typically 0.6 to 1.1 eV too narrow, and can close."], "caution": "Some of these results are doubtful; see the notes after them.", "structure": {"cell": {"a": 5.307, "c": 11.192}, "sites": [["Ag", "2a", 0, 0, 0], ["Cu", "2b", 0, 0, 0.5], ["Al", "4d", 0, 0.5, 0.25], ["S", "8i", 0.2329, 0.2329, 0.3651]], "relaxed_in": "r²SCAN", "starting_structure": "a calculated one from the Alexandria database"}, "values": {"host_band_gap_eV": 3.29, "stable_charges": [1, -1], "further_charges_may_be_stable": true, "transition_levels": [{"charges": "+1/-1", "above_valence_band_eV": 3.23, "below_conduction_band_eV": 0.06}]}, "ground_state": {"method": "r²SCAN", "program": "our DFT code", "energy_above_hull_meV_per_atom": 39, "magnetic_order": "none"}, "notes_on_the_results": {"notes": ["VASP then ran DD-RSH-CAM on four of the defect's structures and on the perfect cell, with the atoms held. Those are the states that were stable in r²SCAN or might become so, and the hybrid hasn't tested any other charge. The valence-band top is the perfect cell's highest level, moved by r²SCAN's step from its k-point to the true top, and the gap of 3.3 eV is DD-RSH-CAM's by our DFT code. DD-RSH-CAM's share of exact exchange falls from 100% at short range to 18% at long range, which is the inverse of the crystal's electronic permittivity, and is half way between at 0.4 Å. In our tests DD-RSH-CAM gives Cu₂O its measured gap, but makes those of CuCl, CuBr and CuI 0.5 to 0.8 eV too wide.", "As the Fermi level rises through the gap, the defect's charge goes from +1 to −1. (+1/−1) lies 3.23 eV above the valence-band top and 0.06 eV below the conduction-band bottom. It takes more than one electron at once, but there the charge 0 lies 0.01 eV higher by a hydrogen-like estimate, so near that a negative U isn't shown.", "Counting from the valence-band top, the study from r²SCAN's energies, in HSE06's gap of 2.6 eV, has (+1/0) shallow, about 0.058 eV from the conduction-band bottom by a hydrogen-like model.", "At a charge of +1, it has 4 S at 2.73 Å, where Ag had 4 S at 2.51 Å. At a charge of −1, it has 4 S at 2.72 to 2.78 Å and 1 Al at 3.27 Å, where Ag had 4 S at 2.51 Å.", "A charge of 0 came out stable in r²SCAN, and here its energy is only an estimate, so the level that skips it may be false.", "The level (+1/−1) lies so near the conduction-band bottom that the charge −1 may not be stable."]}, "run_times": {"this_property": ["Our DFT code, r²SCAN DFPT permittivity and Born charges with their ground state (8 atoms, 5×5×5 k-mesh, further k-points of its own for the field's response): 16 s on 16 vCPUs (AMD EPYC).", "Our DFT code, RPA@r²SCAN dielectric matrix at one q-point with its ground state (8 atoms, 4 k-points, 657 empty bands, 150 eV screening cutoff): 11 s on 16 vCPUs (AMD EPYC).", "Our DFT code, DD-RSH-CAM single point (8 atoms, 75 k-points): 26 s on 16 vCPUs (AMD EPYC).", "Our DFT code, DD-RSH-CAM's screened stand-in single point with band energies (8 atoms, 75 k-points, bands at 2 k-points): 45 s on 16 vCPUs (AMD EPYC).", "Our DFT code, r²SCAN single point (8 atoms, 75 k-points): 5 s on 4 vCPUs (Intel Xeon 6975P-C).", "Our DFT code, HSE06 single point with band energies (8 atoms, 75 k-points, bands at 2 k-points): 33 s on 16 vCPUs (AMD EPYC).", "Our DFT code, r²SCAN single point with band energies (8 atoms, 147 k-points, bands at 4 k-points): 4 s on 4 vCPUs (Intel Xeon 6975P-C).", "Our DFT code, r²SCAN DFPT Γ-point phonons, permittivity and Born charges with their ground state (8 atoms, 5×5×5 k-mesh, further k-points of its own for the field's response): 32 s on 16 vCPUs (AMD EPYC).", "pydefect, finite-size charge corrections, 11 runs: 2 to 3 s each on 4 vCPUs, summing to 27 s.", "Its runs, timed or not, include those on the perfect crystal, and the semilocal search for the defect's structures."]}}